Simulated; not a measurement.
{"formula": "CsBiBe2Cl8", "space_group": "R-3", "property": "Bader charges", "method": {"name": "r²SCAN+rVV10, with Bader's analysis of the density", "program": "our DFT code", "known_error": "In our tests on over 100 crystals, our DFT code's and VASP's mean charges of an element differed by 0.01 e in the median, and by about 0.3 e at most, in perchlorates, where our DFT code's match a calculation with all the electrons."}, "notes": ["Sites are numbered by element in the order of the structure's list, and are given only where an element's atoms differ by 0.05 e or more.", "A Bader charge is not an oxidation state: in a salt it's usually smaller, and in an alloy it also counts how the atoms share the space.", "Our own script averages the atoms' charges, and gives any maximum of the density on a bond between two like atoms of a non-metal or metalloid to those atoms.", "The values leave out spin–orbit coupling.", "The remaining notes are on the crystal's structure and ground state.", "Without spin–orbit coupling, the gap in r²SCAN+rVV10 of a compound of Pb, Bi or Po can be far wider than the real one, as it is in PbTe and Bi₂Te₃.", "With spin–orbit coupling a gap in r²SCAN+rVV10 is usually too narrow, so it needn't be nearer the real one than the gap without."], "caution": "The crystal's structure or ground state is in some doubt; see the notes after the results.", "structure": {"cell": {"a": 6.207, "c": 27.611}, "sites": [["Cs", "3a", 0, 0, 0], ["Bi", "3b", 0, 0, 0.5], ["Be", "6c", 0, 0, 0.2507], ["Cl", "6c", 0, 0, 0.3207], ["Cl", "18f", 0.0169, 0.3201, 0.7757]], "relaxed_in": "r²SCAN+rVV10", "starting_structure": "a calculated one from the Alexandria database"}, "values": {"mean_charges_e": {"Cs": 0.89, "Bi": 1.8, "Be": 1.72, "Cl": -0.77}, "charges_of_unlike_sites_e": {"Cl1": -0.85, "Cl2": -0.74}, "mean_basin_volumes_Å3": {"Cs": 35.9, "Bi": 20.3, "Be": 1.8, "Cl": 30.9}}, "ground_state": {"method": "r²SCAN+rVV10", "program": "our DFT code", "energy_above_hull_meV_per_atom": 24, "magnetic_order": "none"}, "notes_on_the_results": {"notes": ["The remaining notes are on the crystal's structure and ground state.", "The crystal's relaxation moved far from the starting structure."]}, "run_times": {"this_property": ["Our DFT code, r²SCAN+rVV10 single point with Bader charges (12 atoms, 196 k-points): 13 s on 16 vCPUs (Intel Xeon)."]}}